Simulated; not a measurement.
{"material": "In(101) on Nb₂C(01−11) (anti-CdI₂ structure)", "family": "metal films on ceramics with which they would react", "design": {"metal": "In(101)", "substrate": "Nb2C(01-11)"}, "interface": "In(101) on Nb₂C(01−11) (anti-CdI₂ structure)", "metal_structure": "body-centred tetragonal", "model": "A clean film on a clean face, at 0 K. It is strained to a common cell with at least six of its atoms to a layer, and never to a smaller one or a multiple of that, even where the two lattices match, so it usually meets the face at many different sites. The work of adhesion is the work to part them, or twice the metal's surface energy if that is less. The contact angle follows from it by the Young–Dupré equation.", "method": "r²SCAN+rVV10 with PAW at 450 eV, in the DFT code. The learned potential PET-MAD searched for the face's reconstruction and the film's placing, and DFT relaxed the lowest that it found, with the ceramic's lower half held and the film's outer layers rigid. There is no dipole correction. Each material's crystal and surface energy, and an insulator's band edges, were calculated once beforehand, and aren't among this design's timed runs.", "check_against_measurements": {"summary": "This method failed its check. On 45 pairs that would react, changes in the work of adhesion were 1.3 J/m² from those of liquid drops, mostly read at second hand, where 0.45 was allowed and predicting none gives 0.94. Under half of the large changes had the right sign. The drops' works were divided by 0.78, for temperature. A real drop lies on the products of its reaction, while this film lies on the unreacted crystal. The angle was not scored, and the height and any barrier are unchecked.", "properties": {}}, "caution": "Some of these results are doubtful; see the notes after them.", "work_of_adhesion_J_per_m2": 1.03, "work_to_part_J_per_m2": 2.31, "work_to_part_before_sides_relax_J_per_m2": 2.56, "work_to_part_by_PET_MAD_J_per_m2": 2.0, "given_back_as_sides_relax_J_per_m2": {"film": 0.14, "ceramic": 0.1}, "contact_angle_degrees": 0, "metal_surface_energy_J_per_m2": 0.52, "ceramic_surface_energy_mean_of_both_faces_J_per_m2": 2.74, "first_layer_above_highest_ceramic_atom_angstrom": 2.23, "first_layer_to_nearest_ceramic_atom": {"In–Nb": {"least_angstrom": 2.95, "mean_angstrom": 3.05, "film_atoms": 9, "film_atoms_near_the_least": 9, "near_means_within_angstrom": 0.35}, "In–C": {"least_angstrom": 2.41, "mean_angstrom": 3.13, "film_atoms": 9, "film_atoms_near_the_least": 4, "near_means_within_angstrom": 0.35}}, "in_the_top_angstrom_of_a_cell_of_the_bare_face": "1 C and 2 Nb", "area_angstrom2": 88.5, "film_principal_strains": [0.0437, -0.008], "angle_as_laid_between_film_shortest_in_plane_bond_and_face_shortest_repeat_degrees": 74.6, "k_mesh": [4, 2, 1], "crystals": ["Nb₂C is indexed in P-3m1, with a = 3.127 Å, c = 4.972 Å, as DFT relaxed it. It started from the Materials Project's entry mp-2318, which PET-MAD relaxed first."], "structure_relaxed_by_PET_MAD": {"cell_angstrom": [[1.563, 5.661, 0.0], [-14.071, 5.661, 0.0], [0.0, 0.0, 28.801]], "elements": ["Nb", "Nb", "Nb", "Nb", "Nb", "C", "C", "C", "C", "C", "Nb", "Nb", "Nb", "Nb", "Nb", "Nb", "Nb", "Nb", "Nb", "Nb", "C", "C", "C", "C", "C", "Nb", "Nb", "Nb", "Nb", "Nb", "Nb", "Nb", "Nb", "Nb", "Nb", "C", "C", "C", "C", "C", "Nb", "Nb", "Nb", "Nb", "Nb", "Nb", "Nb", "Nb", "Nb", "Nb", "C", "C", "C", "C", "C", "Nb", "Nb", "Nb", "Nb", "Nb", "In", "In", "In", "In", "In", "In", "In", "In", "In", "In", "In", "In", "In", "In", "In", "In", "In", "In", "In", "In", "In", "In", "In", "In", "In", "In", "In", "In", "In", "In", "In", "In", "In", "In", "In", "In"], "positions_angstrom": [[-9.381, 6.728, 5.521], [-6.254, 6.728, 5.521], [-3.127, 6.728, 5.521], [-12.508, 6.728, 5.521], [-1.564, 1.067, 5.521], [-10.945, 8.199, 5.5], [-7.818, 8.199, 5.5], [-6.254, 2.538, 5.5], [-0.0, 2.538, 5.5], [-3.127, 2.538, 5.5], [-9.38, 9.68, 5.826], [-7.817, 4.019, 5.826], [-4.69, 4.019, 5.826], [-12.507, 9.68, 5.826], [-1.563, 4.019, 5.826], [-10.944, 8.012, 7.8], [-7.817, 8.012, 7.8], [-4.69, 8.012, 7.8], [0.0, 2.35, 7.8], [-3.126, 2.35, 7.8], [-9.381, 9.547, 7.972], [-7.817, 3.886, 7.972], [-4.69, 3.886, 7.972], [-12.508, 9.547, 7.972], [-1.563, 3.886, 7.972], [-12.508, 5.413, 8.168], [-9.381, 5.413, 8.168], [-6.254, 5.413, 8.168], [0.0, 5.413, 8.168], [-3.127, 5.413, 8.168], [-9.378, 9.323, 10.168], [-7.818, 3.667, 10.174], [-4.692, 3.662, 10.176], [-12.505, 9.319, 10.172], [-1.567, 3.657, 10.172], [-12.511, 5.187, 10.37], [-9.382, 5.197, 10.361], [-6.256, 5.195, 10.366], [-0.005, 5.182, 10.366], [-3.131, 5.187, 10.37], [-10.952, 6.711, 10.487], [-7.819, 6.717, 10.486], [-4.692, 6.711, 10.497], [-0.007, 1.042, 10.492], [-1.568, 6.704, 10.5], [-12.485, 5.019, 12.525], [-9.396, 5.058, 12.51], [-6.27, 5.044, 12.526], [-0.003, 5.004, 12.528], [-3.141, 5.027, 12.534], [-10.952, 6.519, 12.723], [-7.832, 6.544, 12.696], [-4.706, 6.528, 12.707], [-0.007, 0.836, 12.691], [-1.574, 6.503, 12.707], [-9.41, 8.012, 12.898], [-6.269, 8.015, 12.913], [-4.702, 2.331, 12.93], [-12.515, 7.967, 12.901], [-1.576, 2.31, 12.919], [-12.286, 11.852, 15.109], [-12.513, 14.854, 15.207], [-13.998, 17.598, 15.146], [-15.665, 14.94, 15.208], [-17.266, 17.648, 15.152], [-18.841, 14.985, 15.202], [-20.52, 17.689, 15.151], [-22.049, 15.074, 15.181], [-9.411, 14.732, 15.235], [-12.634, 14.227, 18.063], [-15.064, 11.749, 18.064], [-15.953, 14.844, 18.092], [-18.433, 12.273, 18.08], [-19.307, 15.365, 18.063], [-20.185, 18.52, 18.026], [-22.59, 16.021, 17.958], [-23.439, 19.092, 17.951], [-11.742, 11.035, 17.968], [-10.908, 14.773, 20.601], [-13.34, 12.256, 20.601], [-14.209, 15.402, 20.601], [-16.641, 12.886, 20.601], [-17.51, 16.031, 20.601], [-19.942, 13.514, 20.601], [-20.81, 16.66, 20.601], [-23.242, 14.144, 20.601], [-24.111, 17.289, 20.601], [-14.047, 10.308, 23.301], [-14.916, 13.453, 23.301], [-15.784, 16.599, 23.301], [-18.216, 14.082, 23.301], [-19.085, 17.228, 23.301], [-21.517, 14.712, 23.301], [-22.386, 17.857, 23.301], [-24.818, 15.341, 23.301], [-11.615, 12.824, 23.301]]}, "structure_relaxed_by_DFT": {"cell_angstrom": [[1.563, 5.661, 0.0], [-14.071, 5.661, 0.0], [0.0, 0.0, 28.801]], "elements": ["Nb", "Nb", "Nb", "Nb", "Nb", "C", "C", "C", "C", "C", "Nb", "Nb", "Nb", "Nb", "Nb", "Nb", "Nb", "Nb", "Nb", "Nb", "C", "C", "C", "C", "C", "Nb", "Nb", "Nb", "Nb", "Nb", "Nb", "Nb", "Nb", "Nb", "Nb", "C", "C", "C", "C", "C", "Nb", "Nb", "Nb", "Nb", "Nb", "Nb", "Nb", "Nb", "Nb", "Nb", "C", "C", "C", "C", "C", "Nb", "Nb", "Nb", "Nb", "Nb", "In", "In", "In", "In", "In", "In", "In", "In", "In", "In", "In", "In", "In", "In", "In", "In", "In", "In", "In", "In", "In", "In", "In", "In", "In", "In", "In", "In", "In", "In", "In", "In", "In", "In", "In", "In"], "positions_angstrom": [[-9.381, 6.728, 5.521], [-6.254, 6.728, 5.521], [-3.127, 6.728, 5.521], [-12.508, 6.728, 5.521], [-1.564, 1.067, 5.521], [-10.945, 8.199, 5.5], [-7.818, 8.199, 5.5], [-6.254, 2.538, 5.5], [-0.0, 2.538, 5.5], [-3.127, 2.538, 5.5], [-9.38, 9.68, 5.826], [-7.817, 4.019, 5.826], [-4.69, 4.019, 5.826], [-12.507, 9.68, 5.826], [-1.563, 4.019, 5.826], [-10.944, 8.012, 7.8], [-7.817, 8.012, 7.8], [-4.69, 8.012, 7.8], [0.0, 2.35, 7.8], [-3.126, 2.35, 7.8], [-9.381, 9.547, 7.972], [-7.817, 3.886, 7.972], [-4.69, 3.886, 7.972], [-12.508, 9.547, 7.972], [-1.563, 3.886, 7.972], [-12.508, 5.413, 8.168], [-9.381, 5.413, 8.168], [-6.254, 5.413, 8.168], [0.0, 5.413, 8.168], [-3.127, 5.413, 8.168], [-9.372, 9.339, 10.158], [-7.816, 3.686, 10.159], [-4.692, 3.681, 10.162], [-12.504, 9.333, 10.159], [-1.567, 3.673, 10.16], [-12.509, 5.21, 10.361], [-9.382, 5.223, 10.35], [-6.258, 5.225, 10.356], [-0.003, 5.208, 10.356], [-3.133, 5.215, 10.359], [-10.952, 6.752, 10.507], [-7.823, 6.761, 10.503], [-4.693, 6.754, 10.505], [-0.002, 1.076, 10.512], [-1.569, 6.742, 10.509], [-12.475, 5.05, 12.511], [-9.386, 5.092, 12.494], [-6.269, 5.084, 12.499], [-0.004, 5.042, 12.497], [-3.143, 5.064, 12.503], [-10.955, 6.554, 12.721], [-7.83, 6.581, 12.691], [-4.708, 6.57, 12.691], [-0.013, 0.865, 12.69], [-1.577, 6.538, 12.692], [-9.417, 8.051, 12.897], [-6.273, 8.057, 12.898], [-4.706, 2.37, 12.917], [-12.526, 8.004, 12.899], [-1.584, 2.349, 12.902], [-12.268, 11.85, 15.059], [-12.545, 14.864, 15.177], [-14.02, 17.605, 15.112], [-15.697, 14.964, 15.173], [-17.301, 17.663, 15.118], [-18.88, 15.02, 15.172], [-20.591, 17.736, 15.13], [-22.102, 15.142, 15.144], [-9.45, 14.664, 15.244], [-12.675, 14.271, 18.015], [-15.118, 11.769, 18.029], [-16.001, 14.848, 18.033], [-18.449, 12.27, 18.033], [-19.329, 15.365, 18.022], [-20.187, 18.53, 18.0], [-22.646, 16.066, 17.907], [-23.463, 19.159, 17.954], [-11.784, 11.132, 17.948], [-10.878, 14.762, 20.563], [-13.31, 12.245, 20.563], [-14.179, 15.39, 20.563], [-16.611, 12.874, 20.563], [-17.479, 16.02, 20.563], [-19.911, 13.503, 20.563], [-20.78, 16.649, 20.563], [-23.212, 14.132, 20.563], [-24.081, 17.278, 20.563], [-14.017, 10.297, 23.262], [-14.886, 13.442, 23.262], [-15.754, 16.588, 23.262], [-18.186, 14.071, 23.262], [-19.055, 17.217, 23.262], [-21.487, 14.7, 23.262], [-22.355, 17.846, 23.262], [-24.788, 15.33, 23.262], [-11.585, 12.813, 23.262]]}, "work_of_adhesion_is_capped": "The calculated work to part is larger than the metal's own work of cohesion, so the work of adhesion is the latter. The work to part is the interface's, and a margin of under about 0.1 J/m² doesn't settle which would break first.", "notes_on_the_results": {"warnings": ["The first layer's atoms have moved sideways against one another by 0.8 Å in rms, so that layer has turned or rearranged under the rest of the film, and the results are for that structure. In PET-MAD this placing takes 2.00 J/m² to part, against a median of 2.00 for all 16.", "Relaxed from where they part, the two sides would give 2.40 J/m². The work to part is less, since a side lies lower when it's relaxed as it was first made.", "By PET-MAD's energies of known phases, these two would react, by 0.08 eV an atom. This is their contact before any new phase has grown."]}, "run_times": ["search of a film's placings with PET-MAD (96 atoms): 100 s on 16 vCPUs (AMD EPYC).", "r²SCAN+rVV10 relaxation of a slab, 5 runs (36 to 96 atoms): 27 to 196 s each on 16 vCPUs (AMD EPYC, Intel Xeon)."]}